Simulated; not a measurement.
{"film": "amorphous In–Zn oxide (In:Zn = 2:1)", "defect": "an oxygen vacancy", "method": "Plane-wave PAW DFT in VASP 6.6.1, with the potentials In_d, Ga_d_GW, Zn, O and H, at 450 eV, in a periodic amorphous cell of about 72 metal atoms, made self-consistent at the one k-point (¼, ¼, ¼). Each run begins with a rough one in PBEsol, which in a charged cell gives a BRMIX warning, as it starts from neutral atoms. Every run is a single point at a structure that r²SCAN relaxed in our DFT code, in a cell that a learned potential had quenched. A defect's structure is a minimum from a search about one site. It needn't be the lowest there, nor its charge the stable one. The cell has one defect for about 100 O, and a uniform background cancels any charge. Its O are matched to the perfect film's by the least movement, which also names any vacant site, and a distance from the defect is from the nearest of that site and its H. r²SCAN and LAK are meta-GGAs, and HSE06 is a screened hybrid. A shift is a core electron's binding energy, as XPS sees it, less its element's mean in the perfect cell. An initial-state shift has no hole, and is that of the depth of r²SCAN's 1s level, for the metals too. A shift with the hole comes from the cost in total energy of taking an electron from one atom's O 1s, In 3d, Ga 2p or Zn 2p shell and out of the cell, while the valence electrons relax, without spin, and the atoms and the other core electrons are held. That cost less the 1s level's depth is set against its mean over eight O, or two atoms of that metal, drawn at random from the perfect cell, and the difference is added to the initial-state shift. A defect's cell is aligned with the perfect one on the levels of the half of the atoms that lie furthest from the defect. The atoms described are any hydroxyl's O, the nearest metal to any H on metal and, where electrons are trapped, the nearby metal or pair of metals whose spheres gain most s electrons in r²SCAN. Beside an H, those must also match the metals that hold the electrons in our DFT code. If that leaves no O or no metal, the most changed one is added, which is that within 4 Å whose 1s level the defect moves most, up or down. In, Ga and Zn count as bonded to O within 2.65, 2.35 and 2.5 Å, and to H within 2.45, 2.2 and 2.25, and H to O within 1.3. Sites with no such form, which can be most of them, give no value. Two sites that lead to one form count once, and a quantity is over those that have it in all its methods.", "film's_making": "The film is modelled by 8 cubic, periodic and stoichiometric cells of 168 atoms, with no surface and no hydrogen of their own. A learned potential cooled each from a melt, at 30 K/ps from 1,900 to 700 K, at no pressure. Most compositions were cooled more slowly, but those like this one then tend to crystallise. r²SCAN relaxed the cells to zero pressure, though a cube keeps a shear stress of about 1 GPa, and aged them: it put a vacancy (neutral, and +2) or a proton at each O, or a hydride beside each metal atom, relaxed, undid that and relaxed again, and kept any form that was over 0.04 eV lower with no O–O or metal–metal bond. A wider search can still find lower ones. A sputtered or ALD film isn't made so, and its structure may differ.", "known_errors": "An initial-state shift can have the wrong sign beside a defect: in our first 450 or so defects, r²SCAN's hole added 0.4 to 1.0 eV at a hydroxyl, and took 0.3 to 1.0 eV from a metal with trapped electrons, 0.2 ± 0.1 from a hydride's metal and 0.1 ± 0.2 from an O beside a vacancy. Beside a charged defect that was alone, with no free carriers, the shifts would be roughly 0.2 eV higher for each positive charge and lower for each negative one, which can be 100% of them, and that isn't added. The few drawn atoms leave the zero of the shifts with a hole unsure by about 0.04 eV, or 8% of a shift of 0.5 eV. In five defects' cells, a cutoff of 600 eV or four k-points moved r²SCAN's shifts by at most 0.01 eV, or 2% of their mean size. Between gases, such shifts were within about 5% of those of PySCF with all electrons, though each metal had only two or three gases. No larger cell was tried, and no second code has repeated a film.", "lab_check": "Against hydroxyls' measured O 1s shifts in eight crystalline hydroxides and oxyhydroxides, r²SCAN's were 14% (0.16 eV) off on average, mostly too small, which passes our bar of 25%. LAK's and HSE06's were 12% off. In amorphous InGaZnO₄, ZnGa₂O₄ and ZnAl₂O₄, seven separations of O 1s from a metal's line, less the same in that metal's own oxide, were 92% (0.23 eV) off in r²SCAN, which misses that bar, though the sources themselves scatter by 0.1 to 0.3 eV. The shifts of metal–metal bonds in GaSe and InSe had the right sign and were 33% too small, but are too few for a test. No shift at a vacancy or a hydride was checked.", "summary_of": "XPS shifts", "density_g/cm³": 6.48, "cells": 8, "the In 3d shift of a metal with a share of the trapped electrons at charge 0, with the hole, in eV": {"values": 33, "how_many_of_those_are_of_a_form_that": {"is shallow in r²SCAN, and may ionise in a larger cell": 13, "leaves a lasting rearrangement of the film": 9, "relaxes to another structure in HSE06": 4}, "mean": {"r²SCAN": -0.32, "LAK": -0.35, "HSE06": -0.37}, "standard_deviation": {"r²SCAN": 0.27, "LAK": 0.29, "HSE06": 0.3}, "least": {"r²SCAN": -0.94, "LAK": -1.04, "HSE06": -1.11}, "most": {"r²SCAN": 0.15, "LAK": 0.11, "HSE06": 0.12}, "mean_by_the_atom's_neighbours,_or_for_a_hydroxyl's_H_by_its_O's": {"3 O (9 values)": {"r²SCAN": -0.21, "LAK": -0.22, "HSE06": -0.23}, "4 O (21 values)": {"r²SCAN": -0.35, "LAK": -0.39, "HSE06": -0.42}, "5 O (3 values)": {"r²SCAN": -0.39, "LAK": -0.43, "HSE06": -0.46}}}, "the In 3d shift of the most changed metal within 4 Å at charge +2, with the hole, in eV": {"values": 24, "how_many_of_those_are_of_a_form_that": {"lies over another that a wider search found at its site": 5, "leaves a lasting rearrangement of the film": 9, "relaxes to another structure in HSE06": 1}, "mean": {"r²SCAN": 0.23, "LAK": 0.23, "HSE06": 0.28}, "standard_deviation": {"r²SCAN": 0.22, "LAK": 0.23, "HSE06": 0.23}, "least": {"r²SCAN": -0.13, "HSE06": -0.11}, "most": {"r²SCAN": 0.72, "LAK": 0.76, "HSE06": 0.75}, "mean_by_the_atom's_neighbours,_or_for_a_hydroxyl's_H_by_its_O's": {"4 O (5 values)": {"r²SCAN": 0.38, "LAK": 0.36, "HSE06": 0.46}, "5 O (16 values)": {"r²SCAN": 0.2, "LAK": 0.19, "HSE06": 0.24}, "6 O (3 values)": {"r²SCAN": 0.17, "LAK": 0.19, "HSE06": 0.18}}}, "the O 1s shift of the most changed O within 4 Å at charge +2, with the hole, in eV": {"values": 35, "how_many_of_those_are_of_a_form_that": {"lies over another that a wider search found at its site": 11, "leaves a lasting rearrangement of the film": 13, "relaxes to another structure in HSE06": 1}, "mean": {"r²SCAN": 0.23, "LAK": 0.25, "HSE06": 0.25}, "standard_deviation": {"r²SCAN": 0.38, "LAK": 0.39, "HSE06": 0.4}, "most": {"r²SCAN": 1.03, "LAK": 1.08, "HSE06": 1.12}, "mean_by_the_atom's_neighbours,_or_for_a_hydroxyl's_H_by_its_O's": {"In2Zn (4 values)": {"r²SCAN": 0.0, "LAK": 0.02, "HSE06": 0.0}, "In2Zn2 (3 values)": {"r²SCAN": 0.1, "LAK": 0.09, "HSE06": 0.1}, "In3 (4 values)": {"r²SCAN": 0.17, "LAK": 0.2, "HSE06": 0.2}, "In3Zn (9 values)": {"r²SCAN": 0.32, "LAK": 0.34, "HSE06": 0.34}, "In4 (12 values)": {"r²SCAN": 0.35, "LAK": 0.38, "HSE06": 0.39}}}, "the O 1s shift of the most changed O within 4 Å at charge 0, with the hole, in eV": {"values": 23, "how_many_of_those_are_of_a_form_that": {"is shallow in r²SCAN, and may ionise in a larger cell": 9, "leaves a lasting rearrangement of the film": 7, "relaxes to another structure in HSE06": 2}, "mean": {"r²SCAN": -0.1, "LAK": -0.11, "HSE06": -0.12}, "standard_deviation": {"r²SCAN": 0.29, "LAK": 0.3, "HSE06": 0.32}, "least": {"r²SCAN": -0.92, "HSE06": -1.03}, "most": {"r²SCAN": 0.4, "LAK": 0.42, "HSE06": 0.41}, "mean_by_the_atom's_neighbours,_or_for_a_hydroxyl's_H_by_its_O's": {"In3 (7 values)": {"r²SCAN": -0.25, "LAK": -0.26, "HSE06": -0.27}, "In3Zn (6 values)": {"r²SCAN": 0.14, "LAK": 0.13, "HSE06": 0.12}, "In4 (5 values)": {"r²SCAN": -0.08, "LAK": -0.09, "HSE06": -0.09}}}, "the Zn 2p shift of the most changed metal within 4 Å at charge +2, with the hole, in eV": {"values": 11, "how_many_of_those_are_of_a_form_that": {"leaves a lasting rearrangement of the film": 4, "lies over another that a wider search found at its site": 6}, "mean": {"r²SCAN": 0.31, "LAK": 0.31, "HSE06": 0.33}, "standard_deviation": {"r²SCAN": 0.34, "LAK": 0.35, "HSE06": 0.36}, "least": {"r²SCAN": -0.2, "LAK": -0.23, "HSE06": -0.21}, "most": {"r²SCAN": 0.72, "LAK": 0.73, "HSE06": 0.75}, "mean_by_the_atom's_neighbours,_or_for_a_hydroxyl's_H_by_its_O's": {"3 O (5 values)": {"r²SCAN": 0.59, "LAK": 0.59, "HSE06": 0.63}, "4 O (5 values)": {"r²SCAN": 0.12, "LAK": 0.12, "HSE06": 0.14}}}, "the change from the perfect film in the mean initial-state shift of the O within 4 Å of the defect at charge +2, in eV": {"values": 35, "how_many_of_those_are_of_a_form_that": {"lies over another that a wider search found at its site": 11, "leaves a lasting rearrangement of the film": 13, "relaxes to another structure in HSE06": 1}, "standard_deviation": {"r²SCAN": 0.14}, "most": {"r²SCAN": 0.41}}, "the change from the perfect film in the mean initial-state shift of the O within 4 Å of the defect at charge 0, in eV": {"values": 23, "how_many_of_those_are_of_a_form_that": {"is shallow in r²SCAN, and may ionise in a larger cell": 9, "leaves a lasting rearrangement of the film": 7, "relaxes to another structure in HSE06": 2}, "mean": {"r²SCAN": 0.06}, "standard_deviation": {"r²SCAN": 0.15}, "least": {"r²SCAN": -0.28}, "most": {"r²SCAN": 0.38}}, "the change from the perfect film in the number of the cell's O with an initial-state shift of over +0.8 eV at charge +2": {"values": 35, "how_many_of_those_are_of_a_form_that": {"lies over another that a wider search found at its site": 11, "leaves a lasting rearrangement of the film": 13, "relaxes to another structure in HSE06": 1}, "mean": {"r²SCAN": 0.49}, "standard_deviation": {"r²SCAN": 0.98}, "least": {"r²SCAN": -1.0}, "most": {"r²SCAN": 3.0}}, "the change from the perfect film in the number of the cell's O with an initial-state shift of over +0.8 eV at charge 0": {"values": 23, "how_many_of_those_are_of_a_form_that": {"is shallow in r²SCAN, and may ionise in a larger cell": 9, "leaves a lasting rearrangement of the film": 7, "relaxes to another structure in HSE06": 2}, "mean": {"r²SCAN": 0.04}, "standard_deviation": {"r²SCAN": 0.56}, "least": {"r²SCAN": -1.0}, "most": {"r²SCAN": 1.0}}}